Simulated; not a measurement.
{"formula": "Pt2RhGe", "space_group": "P4/mmm", "property": "plasma frequency and Fermi velocity", "method": {"name": "r²SCAN", "program": "The DFT code and BoltzTraP2 26.3.1", "known_error": "In our tests on 28 metals, its plasma frequencies missed the measured ones by 13% in the median and were mostly too high, most of all in the magnets Fe and FeSn, at 1.7 and 2.6 times the measured."}, "notes": ["BoltzTraP2 interpolated the bands from 320 irreducible k-points. The sums over the Fermi surface are at 300 K, without spin–orbit coupling. The plasma frequency is Drude's, unscreened. All electrons are taken to have one mean free path λ, which isn't calculated. Correlations that make electrons heavier are left out."], "structure": {"cell": {"a": 3.852, "c": 3.954}, "sites": [["Pt", "2e", 0, 0.5, 0.5], ["Rh", "1a", 0, 0, 0], ["Ge", "1c", 0.5, 0.5, 0]], "relaxed_in": "r²SCAN", "starting_structure": "a calculated one from the Alexandria database"}, "values": {"plasma_frequency_eV": 3.67, "rms_fermi_velocity_1e5_m_per_s": 3.59, "resistivity_times_mean_free_path_1e-16_ohm_m2": 13.9, "lowest_plasma_frequency_eV": 3.54, "highest_plasma_frequency_eV": 3.92, "resistivity_times_mean_free_path_along_best_axis_1e-16_ohm_m2": 12.2, "resistivity_times_mean_free_path_along_worst_axis_1e-16_ohm_m2": 14.9}, "ground_state": {"method": "r²SCAN", "program": "dft", "energy_above_hull_meV_per_atom": 102, "magnetic_order": "none"}, "notes_on_the_results": {"notes": ["The plasma frequency is 3.54 eV in the ab plane and 3.92 along c, with a root mean square of 3.67. On their own k-mesh, these sums have 0.59 states per eV and atom at the Fermi level.", "The resistivity times λ is 14.9 × 10⁻¹⁶ Ω m² in the ab plane and 12.2 along c, with a harmonic mean of 13.9.", "The remaining notes are on the crystal's structure and ground state.", "Another structure of this formula, one from OQMD in space group Fmmm, lies 66 meV per atom below the crystal."]}, "run_times": {"this_property": ["r²SCAN single point with band energies, 3 runs (4 atoms, 686 k-points): from 12 s (bands at 128 k-points) to 15 s (bands at 320 k-points) on 4 vCPUs (Intel Xeon), summing to 42 s.", "BoltzTraP2, band interpolation and Boltzmann transport, 2 runs (4 atoms, 5 bands): 4 s (128 irreducible k-points) and 5 s (320 irreducible k-points) on 4 vCPUs (Intel Xeon).", "Together these used 3.4 vCPU-minutes."]}}